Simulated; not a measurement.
{"formula": "MnNi12Sb3", "space_group": "P4/mmm", "property": "Bader charges", "method": {"name": "r²SCAN, with Bader's analysis of the density", "program": "our DFT code", "known_error": "In our tests on over 100 crystals, our DFT code's and VASP's mean charges of an element differed by 0.01 e in the median, and by about 0.3 e at most, in perchlorates, where our DFT code's match a calculation with all the electrons."}, "notes": ["Sites are numbered by element in the order of the structure's list, and are given only where an element's atoms differ by 0.05 e or more.", "A Bader charge is not an oxidation state: in a salt it's usually smaller, and in an alloy it also counts how the atoms share the space.", "Our own script averages the atoms' charges, and gives any maximum of the density on a bond between two like atoms of a non-metal or metalloid to those atoms.", "Electrons between the atoms, as in an electride, count as an atom's unless the density has a maximum there.", "The values leave out spin–orbit coupling.", "The remaining notes are on the crystal's structure and ground state.", "r²SCAN can give a metal moments that are too large, or that the real one lacks, and can choose the wrong order."], "caution": "The crystal's structure or ground state is in some doubt; see the notes after the results.", "values": {"mean_charges_e": {"Mn": 0.7, "Ni": -0.14, "Sb": 0.32}, "charges_of_unlike_sites_e": {"Ni1": -0.15, "Ni2": -0.11, "Ni3": -0.12, "Ni4": -0.18, "Ni5": -0.1}, "mean_basin_volumes_Å3": {"Mn": 10.3, "Ni": 11.4, "Sb": 16.1}}, "structure": {"cell": {"a": 3.672, "c": 14.53}, "sites": [["Mn", "1a", 0, 0, 0], ["Ni", "1c", 0.5, 0.5, 0], ["Ni", "1d", 0.5, 0.5, 0.5], ["Ni", "2h", 0.5, 0.5, 0.2484], ["Ni", "4i", 0, 0.5, 0.1176], ["Ni", "4i", 0, 0.5, 0.3731], ["Sb", "1b", 0, 0, 0.5], ["Sb", "2g", 0, 0, 0.2432]], "relaxed_in": "r²SCAN", "starting_structure": "a calculated one from the Alexandria database"}, "ground_state": {"method": "r²SCAN", "program": "our DFT code", "energy_above_hull_meV_per_atom": 28, "magnetic_order": "ferromagnetic", "kind_of_order_is_decided_in_this_method": false}, "notes_on_the_results": {"notes": ["The remaining notes are on the crystal's structure and ground state.", "The magnetic order is undecided, since the lowest states are too close to rank with confidence."]}, "run_times": {"this_property": ["Our DFT code, r²SCAN single point with Bader charges (16 atoms, 1,296 k-points, spin-polarised): 2.5 min on 16 vCPUs (AMD EPYC)."]}}